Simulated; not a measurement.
{"formula": "SrSn4Se6", "space_group": "P1", "property": "relaxed structure and formation energy", "method": {"name": "r²SCAN+rVV10", "program": "dft"}, "notes": ["A learned potential took the relaxation's first steps, and DFT finished it. No distortion of lower symmetry was looked for, except any that an order of spins or orbitals brings, so the crystal may be unstable against one.", "The values with spin–orbit coupling rest on a further run, with no atom moved. All the others leave it out.", "The hull is built from a list of measured and predicted phases of these elements, in the same method. Most of those were relaxed by a learned potential and then loosely by DFT, which in a few left the potential's cell as it was.", "A label such as Sn1 counts that element's sites, in the structure's order.", "The formation energy is relative to fcc Sr (ferromagnetic in r²SCAN+rVV10, unlike the real metal; the moments lower that metal by about 8 meV per Sr atom), grey Sn and trigonal Se.", "Our list of phases has no other structure of this formula, so none was compared."], "caution": "Some of these results are doubtful; see the notes after them.", "structure": {"cell": {"a": 6.179, "b": 6.301, "c": 9.284, "alpha": 73.21, "beta": 72.16, "gamma": 77.13}, "sites": [["Sr", "1a", 0, 0, 0], ["Sn", "1a", 0.3205, 0.7308, 0.3379], ["Sn", "1a", 0.4129, 0.2918, 0.6965], ["Sn", "1a", 0.8145, 0.6858, 0.7614], ["Sn", "1a", 0.9607, 0.3445, 0.3139], ["Se", "1a", 0.046, 0.496, 0.9907], ["Se", "1a", 0.2864, 0.7515, 0.6184], ["Se", "1a", 0.4747, 0.9706, 0.0785], ["Se", "1a", 0.5002, 0.3148, 0.3724], ["Se", "1a", 0.8498, 0.2819, 0.6992], ["Se", "1a", 0.8911, 0.7723, 0.3525]], "relaxed_in": "r²SCAN+rVV10", "before_relaxation": {"source": "a calculated one from the Alexandria database", "space_group": "P1", "cell": {"a": 6.264, "b": 6.395, "c": 9.318, "alpha": 73.58, "beta": 72.82, "gamma": 78.09}, "sites": [["Sr", "1a", 0, 0, 0], ["Sn", "1a", 0.3295, 0.7326, 0.3331], ["Sn", "1a", 0.4124, 0.2953, 0.6953], ["Sn", "1a", 0.828, 0.681, 0.7561], ["Sn", "1a", 0.9585, 0.3503, 0.3157], ["Se", "1a", 0.0561, 0.4956, 0.9875], ["Se", "1a", 0.2982, 0.7511, 0.6168], ["Se", "1a", 0.4812, 0.9662, 0.0695], ["Se", "1a", 0.4987, 0.3182, 0.3688], ["Se", "1a", 0.8553, 0.2754, 0.6958], ["Se", "1a", 0.8989, 0.778, 0.3521]]}}, "values": {"formation_energy_eV_per_atom": -0.726, "energy_above_hull_meV_per_atom": 90, "cohesive_energy_eV_per_atom": 3.64, "band_gap_eV": 1.06, "gap_is_direct": false, "least_direct_gap_eV": 1.33, "density_g_per_cm3": 5.28, "volume_Å3_per_atom": 29.62, "magnetic_order": "none", "formation_energy_with_spin_orbit_eV_per_atom": -0.72, "band_gap_with_spin_orbit_eV": 1.04, "least_direct_gap_with_spin_orbit_eV": 1.3, "dimensions_of_bonding": 3, "is_polar": true, "nearest_neighbours_Å": {"Sn–Se": 2.48, "Sr–Se": 3.1}, "neighbours": {"Sr": "7 Se (6 at 3.10 to 3.19 and 1 at 4.03 Å) and 4 Sn at 3.54 to 4.03 Å [1 more Se at 4.49 Å]", "Sn1": "4 Se at 2.48 to 2.59 Å [SnSe₄, with angles of 96 to 133°]", "Sn2": "5 Se (3 at 2.69 to 2.86 and 2 at 3.35 to 3.49 Å) [1 more Se at 3.63 Å]", "Sn3": "3 Se (1 at 2.72, 1 at 2.76 and 1 at 2.88 Å) [distorted SnSe₃ trigonal pyramid]", "Sn4": "4 Se (3 at 2.74 to 2.79 and 1 at 3.35 Å) [SnSe₃ trigonal pyramid; 1 more Se at 3.50 Å]", "Se1": "3 Sn (1 at 2.76, 1 at 2.79 and 1 at 3.35 Å, the nearest two 141° apart) and 2 Sr at 3.15 and 3.18 Å", "Se2": "3 Sn (1 at 2.59, 1 at 2.77 and 1 at 2.88 Å) and 1 Sr at 4.03 Å", "Se3": "1 Sn at 2.48 Å and 2 Sr at 3.14 and 3.19 Å", "Se4": "3 Sn (1 at 2.58, 1 at 2.77 and 1 at 2.86 Å)", "Se5": "4 Sn (2 at 2.69 to 2.72 and 2 at 3.35 to 3.49 Å, the nearest two 100° apart) and 1 Sr at 3.13 Å", "Se6": "2 Sn at 2.57 and 2.74 Å (89° apart) and 1 Sr at 3.10 Å"}, "shortest_distances_of_other_pairs_Å": {"Sn–Sn": 3.73}, "lowest_mixture_of_other_formulas": [{"formula": "SnSe", "space_group": "Pnma", "share_of_atoms": 0.545, "formation_energy_eV_per_atom": -0.478, "structure_is_from": "the Materials Project"}, {"formula": "SnSe2", "space_group": "P-3m1", "share_of_atoms": 0.273, "formation_energy_eV_per_atom": -0.443, "structure_is_from": "the Materials Project"}, {"formula": "SrSe", "space_group": "Fm-3m", "share_of_atoms": 0.182, "formation_energy_eV_per_atom": -2.388, "structure_is_from": "the Materials Project"}], "energy_above_that_mixture_meV_per_atom": 90}, "notes_on_the_results": {"notes": ["Through its 7 Se, Sr shares edges with 6 Sn, and corners with 4 Sr and 5 Sn. Through its 3 to 5 Se, each Sn shares a face with 0 to 1 Sn, edges with 1 to 2 Sr and 0 to 2 Sn, and corners with 0 to 2 Sr and 3 to 6 Sn (Sn–Se–Sn 89 to 178°).", "No moments survive from a start with parallel spins.", "The band gap is indirect, from the zone-boundary point k = (0.5, 0.5, 0) to the zone-boundary point k = (0, 0.5, 0.5). The least direct gap lies at the zone-boundary point k = (0.5, 0.5, 0). Here k is in the reciprocal axes of the conventional cell.", "At its size, the gap in r²SCAN+rVV10 is typically 20 to 40% too narrow, by our tests, and can be under half the real one."], "on_the_method": {"known_error": "On compounds with a large volume per atom in our tests, it missed measured formation enthalpies by 0.06 eV per atom and volumes by 1.7% on average. Its competing phases and elements may have used any of our builds. Put on one zero, their energies agreed within 0.13 meV per atom in nine of ten, but about one magnetic run in fifty ended in another state."}}, "run_times": {"relaxation_and_ground_state": ["The learned potential PET-MAD, first guess at the structure, which DFT may not use (11 atoms): 18 s on 4 vCPUs (AMD EPYC).", "r²SCAN+rVV10 single point, 2 runs (11 atoms): 12 s (36 k-points, spin-polarised) and 18 s (128 k-points) on 16 vCPUs (AMD EPYC).", "r²SCAN+rVV10 single point (11 atoms, 24 k-points): 16 s on 4 vCPUs (AMD EPYC).", "r²SCAN+rVV10 relaxation (11 atoms, 36 k-points, 9 steps): 22 s on 16 vCPUs (AMD EPYC).", "r²SCAN+rVV10 single point with band energies, 2 runs (11 atoms, 40 k-points): 13 s (bands at 29 k-points) and 25 s (bands at 144 k-points) on 16 vCPUs (AMD EPYC).", "r²SCAN+rVV10+SOC single point with band energies (11 atoms, 24 k-points, bands at 13 k-points): 19 s on 16 vCPUs (Intel Xeon).", "Together these used 31 vCPU-minutes."]}}